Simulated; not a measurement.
{"formula": "Rh5Cu5B2", "space_group": "F-43m", "property": "electric field gradients and quadrupole couplings", "method": {"name": "r²SCAN", "program": "dft", "known_error": "In our tests on 74 crystals, 83 quadrupole couplings of various elements lay typically 10% from the measured ones, and within 25% four times in five, though small ones can be far off."}, "notes": ["The gradients are for atoms at rest. Vzz is the tensor's principal value of largest size. A coupling is the size of eQVzz/h, for the isotope's tabulated quadrupole moment Q (Stone, IAEA, INDC(NDS)-0833, 2021). A site's number counts its element's sites in the structure's order."], "caution": "Some of these results are doubtful; see the notes after them.", "values": {"sites": {"Rh1": {"Vzz_1e21_V_per_m2": -6.79, "asymmetry": 0.0}, "Rh2": {"Vzz_1e21_V_per_m2": 1.12, "asymmetry": 0.65}, "Cu1": {"Vzz_1e21_V_per_m2": 1.23, "asymmetry": 0.0, "Vzz_axis": "along ⟨111⟩", "isotope": "63Cu", "quadrupole_coupling_size_MHz": 6.56, "highest_NQR_line_MHz": 3.28}, "Cu2": {"Vzz_1e21_V_per_m2": -2.44, "asymmetry": 0.56, "Vzz_axis": "along ⟨110⟩ (towards a neighbouring Cu)", "isotope": "63Cu", "quadrupole_coupling_size_MHz": 13.0, "highest_NQR_line_MHz": 6.81}, "B": {"Vzz_1e21_V_per_m2": -0.69, "asymmetry": 0.0, "isotope": "11B", "quadrupole_coupling_size_MHz": 0.676, "highest_NQR_line_MHz": 0.338}}}, "structure": {"cell": {"a": 10.379}, "sites": [["Rh", "16e", 0.1544, 0.1544, 0.1544], ["Rh", "24f", 0.3093, 0, 0], ["Cu", "16e", 0.9163, 0.9163, 0.9163], ["Cu", "24g", 0.5729, 0.25, 0.25], ["B", "16e", 0.3587, 0.3587, 0.3587]], "relaxed_in": "r²SCAN", "starting_structure": "a guess, made by putting other elements into another crystal's structure, and relaxing or resizing it with learned potentials"}, "ground_state": {"method": "r²SCAN", "program": "dft", "energy_above_hull_meV_per_atom": 1, "magnetic_order": "none"}, "notes_on_the_results": {"notes": ["By Löwdin's projections, Cu1's d orbitals hold 9.74 electrons, and dxy + dx²−y² − (dxz + dyz)/2 − dz² is −0.02, with z along the axis of Vzz; Cu2's d orbitals hold 9.77 electrons, and dxy + dx²−y² − (dxz + dyz)/2 − dz² is 0.00, with z along the axis of Vzz. These counts move charge from anions to cations, so they compare only between sites with like neighbours, and to about 0.03 electron. A positive imbalance makes Vzz more positive, but uneven p orbitals, which aren't counted, often outweigh it.", "At Rh1, Rh2 and B, a coarser mesh of k-points may change the gradient by up to a quarter, or by 0.04 × 10²¹ V/m² where it is small."]}, "run_times": {"this_property": ["r²SCAN single point with electric field gradients (24 atoms, 9×9×9 k-mesh): 38 s on 16 vCPUs (Intel Xeon).", "r²SCAN single point with electric field gradients (24 atoms, 7×7×7 k-mesh): 2.5 min on 4 vCPUs (Intel Xeon).", "r²SCAN single point (24 atoms, 7×7×7 k-mesh): 1.9 min on 4 vCPUs (Intel Xeon).", "Together these used 27 vCPU-minutes."]}}